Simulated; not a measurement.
{"formula": "Ba3As14", "space_group": "P2_1/c", "property": "point defect", "of": {"defect": "S on As's site", "site": ["As", "4e", 0.3899, 0.5595, 0.8238]}, "method": {"name": "r²SCAN+rVV10 supercell at one k-point, searched from several starting structures in PBEsol, corrected for its size, and set against HSE06's band edges", "program": "VASP 6.6.1, with our DFT code for the band edges and the permittivity, and pydefect 0.10.1 for the correction"}, "notes": ["Only the nearest neighbours are listed, so longer bonds may be left out.", "The remaining notes are on the crystal's structure and ground state.", "The gap in r²SCAN+rVV10 is typically 20 to 30% too narrow, by our tests."], "values": {"host_band_gap_eV": 1.76, "stable_charges": [1, 0, -1], "transition_levels": [{"charges": "+1/0", "above_valence_band_eV": 0.93, "below_conduction_band_eV": 0.83}, {"charges": "0/-1", "above_valence_band_eV": 1.34, "below_conduction_band_eV": 0.41}], "formation_energy_with_fermi_level_at_valence_band_top_eV": {"+1": 0.67, "0": 1.6, "-1": 2.95}, "formation_energy_with_fermi_level_in_mid_gap_eV": 1.55, "growth_for_these_energies": {"favours_the_defect": "most", "chemical_potentials_from_elements_at_0_K_eV": {"S": -1.66, "As": 0.0}, "in_equilibrium_with": ["elemental As", "solid BaS from the Materials Project"]}, "unpaired_electrons": {"+1": 0, "0": 1, "-1": 0}, "capture_of_a_carrier": {"charge_before": 0, "captures": "hole", "zero_phonon_line_eV": 0.93, "relaxation_energy_eV": 0.46, "mean_phonon_energy_meV": 9, "huang_rhys_factor": 48.4, "classical_barrier_to_nonradiative_capture_eV": 0.12, "emission_peak_if_radiative_eV": 0.47, "emission_width_at_300_K_eV": 0.36}}, "structure": {"cell": {"a": 6.866, "b": 13.671, "c": 12.18, "beta": 124.09}, "sites": [["Ba", "2a", 0, 0, 0], ["Ba", "4e", 0.1816, 0.1565, 0.3742], ["As", "4e", 0.0409, 0.1437, 0.639], ["As", "4e", 0.2587, 0.2213, 0.1322], ["As", "4e", 0.2932, 0.5031, 0.1855], ["As", "4e", 0.3155, 0.079, 0.8724], ["As", "4e", 0.3438, 0.7183, 0.7202], ["As", "4e", 0.3539, 0.686, 0.5265], ["As", "4e", 0.3899, 0.5595, 0.8238]], "relaxed_in": "r²SCAN+rVV10", "starting_structure": "a measured one from the Crystallography Open Database"}, "ground_state": {"method": "r²SCAN+rVV10", "program": "our DFT code", "energy_above_hull_meV_per_atom": 0, "magnetic_order": "none"}, "notes_on_the_results": {"notes": ["Charges from +1 to −1 were calculated, in a supercell of 68 atoms whose images lie 12.2 Å apart. There, at one mean-value k-point, away from Γ, VASP relaxed 13 defect structures with PBEsol, and then, with r²SCAN+rVV10, the best at each charge that the defect held. A relaxation stops, often at its first step in the second functional, once it is predicted to gain under 4 meV more in the first or 8 meV in the second, and that gain is counted. One that runs out of steps may have up to 50 meV left. The size correction (after Kumagai and Oba) uses a static permittivity of 13.7 to 18.0 by axis. Of three sites it is on the one that is lowest at a charge of +1, by 0.60 and 0.73 eV in PBEsol. Its other charges were started only there, and on another site its levels may differ. Of the seven sites that As has, only three were calculated.", "Aligned by the mean electrostatic potential, HSE06's valence-band top lies 0.18 eV below r²SCAN+rVV10's, and its conduction-band bottom 0.20 eV above r²SCAN+rVV10's, whose gap is 1.38 eV with the supercell's settings. Unless it is said below, a deep level stays put while those edges move, so its depth changes by that edge's shift.", "At a charge of +1, it has 2 As at 2.25 to 2.38 Å, where As had 2 As at 2.40 to 2.44 Å. At a charge of 0, with one unpaired electron and 47% of the atoms' spin on one As, it has 1 As at 2.21 Å, where As had 2 As at 2.40 to 2.44 Å (of which 1 As is now 3.30 Å away), and one As atom has moved 0.7 Å away from the defect's site. At a charge of −1, it has 1 As at 2.31 Å, where As had 2 As at 2.40 to 2.44 Å (of which 1 As is now 3.36 Å away), and lies 0.4 Å off the site, and one As atom has moved 0.8 Å away from the defect's site.", "At a charge of 0 the defect can capture a hole from the valence-band top, which frees 0.93 eV. The atoms then move, by 9.0 amu^½ Å in mass-weighted distance, and give 0.46 eV to phonons, so the emission peaks at 0.47 eV. Of that relaxation, 0.04 eV is the correction for the cell's size, mostly for the ions' polarisation beyond it. The motion and its forces are only those within the cell. By the forces that set off that motion, the phonons' mean energy is 9 meV, and so the Huang–Rhys factor is 48. That makes the band 0.16 eV wide at half its height in the cold, and 0.36 eV at 300 K. The two states' parabolas cross 0.12 eV up, which is the classical barrier to capture without light. Any error in HSE06's gap passes into these energies. Stiff modes rule the phonons' mean energy, so the Huang–Rhys factor is a lower bound. In our tests in GaN, this method's emission peaks were 0.15 to 0.9 eV too low."], "on_the_method": {"known_error": "Twenty donors' levels were 0.15 eV from measured ones on average, but the seven deeper than 0.1 eV were 0.4 off and the worst 1.4; formation energies were 0.5 eV off for Schottky and Frenkel pairs, nearly all in halides, and a like calculation of neutral oxygen vacancies was 0.8 eV off."}}, "run_times": {"this_property": ["Our DFT code, r²SCAN single point (34 atoms, 12 k-points): 34 s on 4 vCPUs (AMD EPYC).", "Our DFT code, r²SCAN single point (34 atoms, 54 k-points): 30 s on 16 vCPUs (AMD EPYC).", "Our DFT code, r²SCAN single point with band energies, 3 runs (34 atoms, 12 k-points): from 56 s (bands at 49 k-points) to 66 s (bands at 55 k-points) on 16 vCPUs (AMD EPYC), summing to 3.1 min.", "Our DFT code, HSE06 single point with band energies (34 atoms, 6 k-points, bands at 6 k-points): 6.6 min on 32 vCPUs (AMD EPYC).", "Our DFT code, r²SCAN single point with band energies (34 atoms, 24 k-points, bands at 4 k-points): 23 s on 16 vCPUs (AMD EPYC).", "Our DFT code, r²SCAN DFPT Γ-point phonons, permittivity and Born charges with their ground state (34 atoms, 36 k-points, 60-point k-mesh for the density and further k-points of its own for the field's response): 13 min on 16 vCPUs (AMD EPYC).", "pydefect, finite-size charge corrections, 14 runs: 2 s each on 4 vCPUs (AMD EPYC), summing to 28 s.", "Its runs, timed or not, include those on the perfect crystal, and any on an element, but not those behind its hull of competing phases."]}}